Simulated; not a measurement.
{"formula": "Cs2TeO3", "space_group": "P321", "property": "band gap under pressure", "method": {"name": "r²SCAN+rVV10, from cells of slightly less and more volume with the shape and atoms relaxed, at 0 K", "program": "dft", "known_error": "In our tests of r²SCAN on nine mostly stiff crystals without moments, the gap's dE/d ln V was on average 1.0 eV from the measured one and its dE/dP 7 meV per GPa, though a soft crystal's error per GPa can be many times that."}, "notes": ["The slopes leave out spin–orbit coupling, which can change them.", "The remaining notes are on the crystal's structure and ground state.", "The gap in r²SCAN+rVV10 is typically 20 to 30% too narrow, by our tests."], "caution": "Some of these results are doubtful; see the notes after them.", "values": {"gap_slope_with_pressure_meV_per_GPa": -21.2, "gap_slope_with_log_volume_eV": 0.5, "least_direct_gap_slope_with_log_volume_eV": 0.33, "hydrostatic_bulk_modulus_GPa": 23.7}, "structure": {"cell": {"a": 6.721, "c": 7.867}, "sites": [["Cs", "1a", 0, 0, 0], ["Cs", "1b", 0, 0, 0.5], ["Cs", "2d", "1/3", "2/3", 0.1342], ["Te", "2d", "1/3", "2/3", 0.6573], ["O", "6g", 0.14, 0.3898, 0.7653]], "relaxed_in": "r²SCAN+rVV10", "starting_structure": "a calculated one from the Materials Project"}, "ground_state": {"method": "r²SCAN+rVV10", "program": "dft", "energy_above_hull_meV_per_atom": 0, "band_gap_eV": 3.82, "band_gap_with_spin_orbit_eV": 3.82, "magnetic_order": "none"}, "notes_on_the_results": {"notes": ["With 2% less and more volume (steps of 0.02 in ln V), and the shape and atoms relaxed, the pressure changes by +0.50 and −0.45 GPa, which is a bulk modulus of 23.7 GPa. Each 1% of volume changes a by 0.29% and c by 0.42%.", "The r²SCAN+rVV10 gap changes by −10 meV when squeezed and by +10 meV when stretched, so dE/d ln V is 0.50 eV and dE/dP is −21.2 meV per GPa.", "The least direct gap changes by −8 meV when squeezed and by +6 meV when stretched, so its dE/d ln V is 0.33 eV and its dE/dP is −14.0 meV per GPa.", "A slope of under 1 eV in the volume is within the method's error, so even its sign is unsure."]}, "run_times": {"this_property": ["r²SCAN+rVV10 relaxation in a fixed cell, 7 runs (12 atoms, 144 k-points): from 9 s (2 steps) to 21 s (5 steps) on 16 vCPUs (AMD EPYC), summing to 1.9 min.", "r²SCAN+rVV10 single point with band energies, 3 runs (12 atoms, 36 k-points): from 15 s (bands at 16 k-points) to 23 s (bands at 37 k-points) on 4 vCPUs (AMD EPYC), summing to 54 s.", "Together these used 33 vCPU-minutes."]}}